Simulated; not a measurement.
{"formula": "NbIr4Al5", "space_group": "P4/mmm", "property": "relaxed structure and formation energy", "method": {"name": "r²SCAN", "program": "our DFT code", "known_error": "On alloys and other crystals with few anions or none in our tests, it missed measured formation enthalpies by 0.05 eV per atom and volumes by 1.5% on average. Its competing phases and elements may have used any of our builds. Put on one zero, their energies agreed within 0.13 meV per atom in nine of ten, but about one magnetic run in fifty ended in another state."}, "notes": ["A learned potential took the relaxation's first steps, and DFT finished it. No distortion of lower symmetry was looked for, except any that an order of spins or orbitals brings, so the crystal may be unstable against one.", "The values with spin–orbit coupling rest on a further run, with no atom moved. All the others leave it out. In our tests on six compounds, our DFT code and VASP differed by 0.01 eV per atom on average in the coupling's effect on the formation energy.", "The hull is built from a list of measured and predicted phases of these elements, in the same method. Most of those were relaxed by a learned potential and then loosely by DFT, which in a few left the potential's cell as it was.", "In our tests the cohesive energies of 22 transition metals missed by 0.4 eV per atom on average, and a compound carries its elements' errors in proportion.", "The states at the Fermi level are averaged over about 0.1 eV.", "A label such as Ir1 counts that element's sites, in the structure's order.", "The formation energy is relative to bcc Nb, fcc Ir and fcc Al.", "Our list of phases has no other structure of this formula, so none was compared."], "values": {"formation_energy_eV_per_atom": -0.909, "energy_above_hull_meV_per_atom": 28, "cohesive_energy_eV_per_atom": 6.2, "band_gap_eV": 0.0, "states_at_fermi_level_per_eV_per_atom": 0.2, "unenhanced_sommerfeld_coefficient_mJ_per_K2_per_mol_of_atoms": 0.47, "density_g_per_cm3": 11.78, "volume_Å3_per_atom": 14.05, "magnetic_order": "none", "formation_energy_with_spin_orbit_eV_per_atom": -0.886, "band_gap_with_spin_orbit_eV": 0.0, "states_at_fermi_level_with_spin_orbit_per_eV_per_atom": 0.21, "dimensions_of_bonding": 3, "is_polar": false, "nearest_neighbours_Å": {"Ir–Al": 2.58, "Nb–Al": 2.85}, "neighbours": {"Nb": "8 Al at 2.85 Å and 4 Nb at 2.96 Å [cuboctahedron]", "Ir1": "8 Al (4 at 2.58 and 4 at 2.59 Å) and 5 Ir (4 at 2.96 and 1 at 3.04 Å)", "Ir2": "8 Al (4 at 2.58 and 4 at 2.60 Å) and 6 Ir (4 at 2.96, 1 at 3.02 and 1 at 3.04 Å)", "Al1": "8 Ir at 2.58 Å and 6 Al (4 at 2.96 and 2 at 3.04 Å)", "Al2": "4 Ir at 2.59 Å, 4 Nb at 2.85 Å and 5 Al (4 at 2.96 and 1 at 3.03 Å)", "Al3": "8 Ir (4 at 2.58 and 4 at 2.60 Å) and 6 Al (4 at 2.96, 1 at 3.03 and 1 at 3.04 Å)"}, "shortest_distances_of_other_pairs_Å": {"Nb–Ir": 3.44}, "lowest_mixture_of_other_formulas": [{"formula": "IrAl", "space_group": "Pm-3m", "share_of_atoms": 0.7, "formation_energy_eV_per_atom": -1.037, "structure_is_from": "the Materials Project"}, {"formula": "Nb2IrAl3", "space_group": "P6_3/mmc", "share_of_atoms": 0.3, "formation_energy_eV_per_atom": -0.703, "structure_is_from": "the Materials Project"}], "energy_above_that_mixture_meV_per_atom": 28}, "structure": {"cell": {"a": 2.964, "c": 15.995}, "sites": [["Nb", "1a", 0, 0, 0], ["Ir", "2g", 0, 0, 0.2153], ["Ir", "2g", 0, 0, 0.4056], ["Al", "1d", 0.5, 0.5, 0.5], ["Al", "2h", 0.5, 0.5, 0.1206], ["Al", "2h", 0.5, 0.5, 0.3098]], "relaxed_in": "r²SCAN", "before_relaxation": {"source": "a calculated one from the Alexandria database", "space_group": "P4/mmm", "cell": {"a": 2.988, "c": 16.061}, "sites": [["Nb", "1a", 0, 0, 0], ["Ir", "2g", 0, 0, 0.2141], ["Ir", "2g", 0, 0, 0.4051], ["Al", "1d", 0.5, 0.5, 0.5], ["Al", "2h", 0.5, 0.5, 0.1194], ["Al", "2h", 0.5, 0.5, 0.3092]]}}, "notes_on_the_results": {"notes": ["No lower state came from starting with parallel or opposed spins.", "Its electrons could fill whole bands, but these overlap the next by at least 1.48 eV."]}, "run_times": {"relaxation_and_ground_state": ["The learned potential PET-MAD, first guess at the structure, which DFT may not use (10 atoms): 15 s on 4 vCPUs (AMD EPYC).", "Our DFT code, r²SCAN single point, 6 runs (10 atoms): from 9 s (64 k-points, spin-polarised) to 18 s (676 k-points) on 4 vCPUs (AMD EPYC), summing to 84 s.", "Our DFT code, r²SCAN single point, 4 runs (20 atoms, 144 k-points, spin-polarised, light settings): 9 to 12 s each on 16 vCPUs (AMD EPYC), summing to 41 s.", "Our DFT code, r²SCAN relaxation (10 atoms, 324 k-points, 5 steps): 8 s on 16 vCPUs (AMD EPYC).", "Our DFT code, r²SCAN single point with band energies (10 atoms, 507 k-points, bands at 169 k-points): 10 s on 16 vCPUs (AMD EPYC).", "Our DFT code, r²SCAN single point with density of states (10 atoms, 162 k-points, 1,296-point k-mesh for the density of states): 14 s on 4 vCPUs (AMD EPYC).", "Our DFT code, r²SCAN+SOC single point with density of states (10 atoms, 162 k-points, 1,296-point k-mesh for the density of states): 20 s on 16 vCPUs (AMD EPYC).", "Together these used 29 vCPU-minutes."]}}